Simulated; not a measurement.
{"formula": "BaBi2O4", "space_group": "C2/m", "property": "point defect", "of": {"defect": "interstitial Bi"}, "method": {"name": "r²SCAN+rVV10 supercell at one k-point, searched from several starting structures in PBEsol, relaxed in VASP, given its energies by single points in our DFT code, corrected for its size, and set against HSE06's band edges", "program": "VASP 6.6.1 for the supercells' structures, with our DFT code for their energies, our DFT code for the band edges and the permittivity, and pydefect 0.10.1 for the correction", "known_error": "This sort of defect wasn't checked systematically, but donors' levels deeper than 0.1 eV were 0.4 eV from measured ones on average, and anion vacancies' 0.6 eV; formation energies were 0.5 eV off for Schottky and Frenkel pairs, nearly all in halides, and a like calculation of neutral oxygen vacancies was 0.8 eV off. All those tests but the oxygen vacancies' had VASP's energies for the supercells, and not our DFT code's. The cells weren't relaxed again in our DFT code, which would usually change the energies only slightly. A capture's relaxation and emission peak are more sensitive to that."}, "notes": ["Charges from +5 to +1 were calculated, in a supercell of 56 atoms whose images lie 10.7 Å apart. There, at one mean-value k-point, away from Γ, VASP relaxed 19 defect structures with PBEsol, and then, with r²SCAN+rVV10, the best at each charge that the defect held. A relaxation stops, often at its first step in the second functional, once it is predicted to gain under 4 meV more in the first or 8 meV in the second, and that gain is counted. One that runs out of steps may have up to 50 meV left. The size correction (after Kumagai and Oba) uses a static permittivity of 9 to 38 by axis.", "The remaining notes are on the crystal's structure and ground state.", "Without spin–orbit coupling, a wide gap in r²SCAN+rVV10 of an oxide of Bi is typically within about 10% of the measured edge of absorption.", "With spin–orbit coupling a gap in r²SCAN+rVV10 is usually too narrow, so it needn't be nearer the real one than the gap without."], "caution": "Some of these results are doubtful; see the notes after them.", "values": {"host_band_gap_eV": 3.72, "stable_charges": [3, 1], "further_charges_may_be_stable": true, "transition_levels": [{"charges": "+3/+1", "above_valence_band_eV": 2.19, "below_conduction_band_eV": 1.53}], "formation_energy_with_fermi_level_at_valence_band_top_eV": {"+3": -3.2, "+2": -0.65, "+1": 1.17}, "formation_energy_with_fermi_level_in_mid_gap_eV": 2.37, "growth_for_these_energies": {"favours_the_defect": "most", "chemical_potentials_from_elements_at_0_K_eV": {"Bi": 0.0}, "in_equilibrium_with": ["elemental Bi"]}, "opposite_growth": {"chemical_potentials_from_elements_at_0_K_eV": {"Bi": -1.65}, "in_equilibrium_with": ["solid Bi₂O₃ from the Materials Project", "solid BaBiO₃ from the Materials Project"], "adds_to_formation_energy_eV": 1.65}, "capture_of_a_carrier": {"charge_before": 2, "captures": "electron", "zero_phonon_line_eV": 1.9, "relaxation_energy_eV": 0.68, "mean_phonon_energy_meV": 46, "huang_rhys_factor": 14.9, "classical_barrier_to_nonradiative_capture_eV": 0.56, "emission_peak_if_radiative_eV": 1.23, "emission_width_at_300_K_eV": 0.49}}, "structure": {"cell": {"a": 19.614, "b": 4.425, "c": 6.076, "beta": 91.65}, "sites": [["Ba", "4i", 0.232, 0, 0.2672], ["Bi", "4i", 0.0993, 0, 0.8142], ["Bi", "4i", 0.4296, 0, 0.736], ["O", "4i", 0.0843, 0, 0.165], ["O", "4i", 0.2022, 0, 0.8403], ["O", "4i", 0.3367, 0, 0.5785], ["O", "4i", 0.4033, 0, 0.0739]], "relaxed_in": "r²SCAN+rVV10", "starting_structure": "a calculated one, made by putting other elements into a structure from the Materials Project or the Crystallography Open Database and relaxing it with the learned potential PET-OMat"}, "ground_state": {"method": "r²SCAN+rVV10", "program": "our DFT code", "energy_above_hull_meV_per_atom": 0, "magnetic_order": "none"}, "notes_on_the_results": {"notes": ["Aligned by the mean electrostatic potential, HSE06's valence-band top lies 0.52 eV below r²SCAN+rVV10's, and its conduction-band bottom 0.19 eV above r²SCAN+rVV10's, whose gap is 3.02 eV with the supercell's settings. These values leave out spin–orbit coupling, which narrows the ground state's gap by 0.16 eV. Unless it is said below, a deep level stays put while those edges move, so its depth changes by that edge's shift.", "The formation energies and levels are from single points in our DFT code with r²SCAN+rVV10, at the same k-point, on the structures that VASP relaxed: the perfect cell's and the defect's at charges of +5, +4, +3, +2 and +1. The elements' energies are our DFT code's too, as the chemical potentials are. The structures, the spins, the orbitals that decide which states count, the band masses and the relaxation that follows a capture are VASP's. So are r²SCAN's own gap and band edges above.", "The level (+3/+1) takes more than one electron at once (negative U), and there the charge +2 lies 0.37 eV higher. It isn't known whether the defect can turn negative.", "At a charge of +3, it has 5 O at 2.16 to 2.34 Å, and one Ba atom has moved 1.2 Å away from it. At a charge of +1, it has 4 O at 2.26 to 2.52 Å, and one Ba atom has moved 1.0 Å away from it. At a charge of +5, it has 5 O at 2.04 to 2.12 Å, and one Ba atom has moved 0.9 Å away from it.", "At a charge of +2 the defect can capture an electron from the conduction-band bottom, which frees 1.90 eV. The atoms then move, by 4.1 amu^½ Å in mass-weighted distance, and give 0.68 eV to phonons, so the emission peaks at 1.23 eV. Of that relaxation, 0.31 eV is the correction for the cell's size, mostly for the ions' polarisation beyond it. The motion and its forces are only those within the cell. By the forces that set off that motion, the phonons' mean energy is 46 meV, and so the Huang–Rhys factor is 15. That makes the band 0.41 eV wide at half its height in the cold, and 0.49 eV at 300 K. The two states' parabolas cross 0.56 eV up, which is the classical barrier to capture without light. Any error in HSE06's gap passes into these energies. This capture is at the level (+2/+1), 1.82 eV above the valence-band top and 1.90 eV below the conduction-band bottom. That isn't among the levels above, since the state at a charge of +2 misses being stable by 0.37 eV where it comes nearest. In that state, with one unpaired electron and 49% of the atoms' spin on one Bi, it has 4 O at 2.24 to 2.49 Å, and one Ba atom has moved 0.9 Å away from it. Stiff modes rule the phonons' mean energy, so the Huang–Rhys factor is a lower bound. In our tests in GaN, this method's emission peaks were 0.15 to 0.9 eV too low.", "At a charge of +5 and +3 at least one starting structure didn't settle, or rearranged the whole cell, and is left out. At a charge of +5 the correction for the cell's size is 4.0 eV. It takes the charge as a point, and hasn't been tested here at so high a charge, so what rests on that state is less sure than usual.", "These further numbers aren't settled. With a calculated band mass of 0.47 free-electron masses, a hydrogen-like model would bind the electron at a charge of 0 by roughly 0.025 eV.", "At a charge of +5, but for the move of the valence-band top to HSE06's, holes are bound hardly more deeply than in the perfect crystal, if at all, and may lie on the host. So that charge isn't counted. Whether a charge more positive than +3 is stable isn't known, since that turns on an energy that this method can't give. No charge more negative than +1 was calculated. The defect may rearrange again to take more carriers, so which of those are stable isn't known.", "These numbers aren't settled, and are only for information. With the Fermi level at the valence-band top, the formation energy came out at −3.86 eV at a charge of +5, −3.47 eV at +4 and 4.86 eV or less at 0. A bound isn't a run's energy, but that of the next charge with a weakly bound carrier added. Counted from the valence-band top, the runs put the level (+5/+3) at 0.33 eV.", "O₂ is taken as no richer than at 1000 K and 1 bar, and all else is at 0 K. With the Fermi level less than 1.07 eV above the valence-band top its energy is below zero, so it would form until it had pushed the Fermi level back.", "The size correction reaches 1.8 eV, so the energy at a charge of +3 is less sure. Each charge's spin was chosen at a k-point that splits degenerate levels, and in PBEsol unless another came close there, so a higher one may be the true one. Only its likeliest places were calculated, so a lower one may have been missed. Only the nearest neighbours are listed, so longer bonds may be left out. In such a compound of Bi, HSE06's gap may be too wide as well as too narrow, and the levels' depths err with it. The edges' error also passes into the formation energies of charged states, and of those with a shallow or localised carrier.", "The remaining notes are on the crystal's structure and ground state.", "The crystal's relaxation moved far from the starting structure."]}, "run_times": {"this_property": ["Our DFT code, r²SCAN single point (14 atoms, 36 k-points): 8 s on 4 vCPUs (AMD EPYC 9R45).", "Our DFT code, r²SCAN single point (14 atoms, 144 k-points): 12 s on 16 vCPUs (AMD EPYC).", "Our DFT code, r²SCAN single point with band energies, 4 runs (14 atoms): from 13 s (100 k-points, bands at 4 k-points) to 29 s (36 k-points, bands at 90 k-points) on 4 vCPUs (Intel Xeon), summing to 86 s.", "Our DFT code, HSE06 single point with band energies (14 atoms, 25 k-points, bands at 6 k-points): 93 s on 16 vCPUs (AMD EPYC).", "Our DFT code, r²SCAN DFPT Γ-point phonons, permittivity and Born charges with their ground state (14 atoms, 36 k-points, further k-points of its own for the field's response): 1.7 min on 4 vCPUs (Intel Xeon 6975P-C).", "pydefect, finite-size charge corrections, 27 runs: 1 to 3 s each on 4 vCPUs (AMD EPYC), summing to 63 s.", "Our DFT code, r²SCAN+rVV10 single point, 6 runs (1 k-point): from 27 s (56 atoms) to 51 s (57 atoms, spin-polarised, charged cell) on 4 vCPUs (Intel Xeon), summing to 4.2 min.", "Our DFT code, r²SCAN+rVV10 single point with band energies (14 atoms, 100 k-points, bands at 4 k-points): 35 s on 4 vCPUs (Intel Xeon).", "Its runs, timed or not, include those on the perfect crystal, and any on an element, but not those behind its hull of competing phases."]}}